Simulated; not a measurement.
{"formula": "BaZn2(PO4)2", "space_group": "P2_1/c", "property": "point defect", "of": {"defect": "Cl on O's site", "site": ["O", "4e", 0.4446, 0.6462, 0.6237]}, "method": {"name": "r²SCAN supercell at one k-point, searched from several starting structures in PBEsol, relaxed in VASP, given its energies by single points in our DFT code, corrected for its size, and set against HSE06's band edges", "program": "VASP 6.6.1 for the supercells' structures, with our DFT code for their energies, our DFT code for the band edges and the permittivity, and pydefect 0.10.1 for the correction", "known_error": "Twenty donors' levels were 0.15 eV from measured ones on average, but the seven deeper than 0.1 eV were 0.4 off and the worst 1.4; formation energies were 0.5 eV off for Schottky and Frenkel pairs, nearly all in halides, and a like calculation of neutral oxygen vacancies was 0.8 eV off. All those tests but the oxygen vacancies' had VASP's energies for the supercells, and not our DFT code's. The cells weren't relaxed again in our DFT code, which would usually change the energies only slightly."}, "notes": ["The remaining notes are on the crystal's structure and ground state.", "The gap in r²SCAN is typically 20 to 30% too narrow, by our tests."], "caution": "Some of these results are doubtful; see the notes after them.", "values": {"host_band_gap_eV": 6.11, "stable_charges": [1, -1], "transition_levels": [{"charges": "+1/-1", "above_valence_band_eV": 3.84, "below_conduction_band_eV": 2.28}], "formation_energy_with_fermi_level_at_valence_band_top_eV": {"+1": -1.72, "0": 2.9, "-1": 5.95}, "formation_energy_with_fermi_level_in_mid_gap_eV": 1.33, "growth_for_these_energies": {"favours_the_defect": "most", "chemical_potentials_from_elements_at_0_K_eV": {"Cl": -1.82, "O": -3.23}, "in_equilibrium_with": ["solid BaZnP₂O₇ from the Materials Project", "solid ZnCl₂ from the Materials Project", "solid ZnP₂ from the Materials Project", "solid BaZnCl₄ from the Materials Project"]}}, "structure": {"cell": {"a": 8.594, "b": 9.773, "c": 9.141, "beta": 91.41}, "sites": [["Ba", "4e", 0.2466, 0.0843, 0.1041], ["Zn", "4e", 0.085, 0.6814, 0.0586], ["Zn", "4e", 0.4271, 0.0745, 0.7102], ["P", "4e", 0.0578, 0.0888, 0.742], ["P", "4e", 0.4528, 0.7029, 0.0734], ["O", "4e", 0.0058, 0.0513, 0.3076], ["O", "4e", 0.045, 0.6328, 0.6294], ["O", "4e", 0.0521, 0.1921, 0.6159], ["O", "4e", 0.226, 0.0799, 0.8042], ["O", "4e", 0.297, 0.6528, 0.0096], ["O", "4e", 0.4216, 0.1933, 0.5443], ["O", "4e", 0.4446, 0.6462, 0.6237], ["O", "4e", 0.4947, 0.1111, 0.2962]], "relaxed_in": "r²SCAN", "starting_structure": "a measured one from the Crystallography Open Database"}, "ground_state": {"method": "r²SCAN", "program": "our DFT code", "energy_above_hull_meV_per_atom": 0, "magnetic_order": "none"}, "notes_on_the_results": {"notes": ["Charges from +1 to −1 were calculated, in a supercell of 104 atoms whose images lie 12.4 Å apart. There, at one mean-value k-point, away from Γ, VASP relaxed 13 defect structures with PBEsol, and then, with r²SCAN, the best at each charge that the defect held. A relaxation stops, often at its first step in the second functional, once it is predicted to gain under 4 meV more in the first or 8 meV in the second, and that gain is counted. One that runs out of steps may have up to 50 meV left. The size correction (after Kumagai and Oba) uses a static permittivity of 6.7 to 7.2 by axis. Of three sites it is on the one that is lowest at a charge of +1, by 0.08 and 0.09 eV in PBEsol. Its other charges were started only there, and on another site its levels may differ. Of the eight sites that O has, only three were calculated.", "Aligned by the mean electrostatic potential, HSE06's valence-band top lies 0.90 eV below r²SCAN's, and its conduction-band bottom 0.41 eV above r²SCAN's, whose gap is 4.81 eV with the supercell's settings. Unless it is said below, a deep level stays put while those edges move, so its depth changes by that edge's shift.", "The formation energies and levels are from single points in our DFT code with r²SCAN, at the same k-point, on the structures that VASP relaxed: the perfect cell's and the defect's at charges of +1, 0 and −1. The elements' energies are our DFT code's too, as the chemical potentials are. The structures, the spins and the orbitals that decide which states count are VASP's. So are r²SCAN's own gap and band edges above.", "The level (+1/−1) takes more than one electron at once (negative U), and there the charge 0 lies 0.79 eV higher.", "At a charge of +1, it has 1 P at 2.09 Å, 1 Zn at 2.63 Å and 1 Ba at 3.04 Å, where O had 1 P at 1.55 Å, 1 Zn at 1.98 Å and 1 Ba at 2.83 Å. At a charge of −1, it has 2 Zn at 2.54 to 2.83 Å, 3 O at 2.93 to 3.03 Å and 1 Ba at 2.99 Å, where O had 1 P at 1.55 Å, 1 Zn at 1.98 Å, 1 O at 2.55 Å and 1 Ba at 2.83 Å (of which 1 Zn is now 4.10 Å away and 1 P is now 3.22 Å away), and lies 2.6 Å off the site, and 3 O atoms have moved 0.6 to 0.8 Å off their sites.", "Cl₂ and O₂ are taken as no richer than at 1000 K and 1 bar, and all else is at 0 K. With the Fermi level less than 1.72 eV above the valence-band top, or less than 0.16 eV below the conduction-band bottom, its energy is below zero, so it would form until it had pushed the Fermi level back. The supercell's shape and volume were held, and the strain around this Cl reaches its images, so the formation energies may be too high or too low.", "At a charge of −1 it has moved so far that it is really an interstitial beside a vacancy. Only the nearest neighbours are listed, so longer bonds may be left out. HSE06 often makes so wide a gap too narrow, by a few tenths of an eV or, in the widest, by over 2 eV, so levels may lie further from one edge or both than is given, and one just inside the true gap may be missed. The edges' error also passes into the formation energies of charged states, and of those with a shallow or localised carrier."]}, "run_times": {"this_property": ["Our DFT code, r²SCAN single point (52 atoms, 16 k-points): 14 s on 16 vCPUs (AMD EPYC).", "Our DFT code, r²SCAN single point, 4 runs (104 atoms, 1 k-point): from 53 s (charged cell) to 7.1 min (spin-polarised) on 4 vCPUs (Intel Xeon), summing to 12 min.", "Our DFT code, HSE06 single point (52 atoms, 8 k-points): 2.9 min on 32 vCPUs (AMD EPYC).", "Our DFT code, r²SCAN single point with band energies (52 atoms, 36 k-points, bands at 4 k-points): 22 s on 16 vCPUs (AMD EPYC).", "Our DFT code, r²SCAN DFPT Γ-point phonons, permittivity and Born charges with their ground state (52 atoms, 16 k-points, further k-points of its own for the field's response): 4.6 min on 16 vCPUs (AMD EPYC).", "pydefect, finite-size charge corrections, 12 runs: 2 to 3 s each on 4 vCPUs (AMD EPYC), summing to 25 s.", "Its runs, timed or not, include those on the perfect crystal, and any on an element, but not those behind its hull of competing phases."]}}